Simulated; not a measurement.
{"title": "H₂O breaking the last Ge–Ge back bond of (*Ge)GeF₃, on Ge(100)-(2×1), with one F on each dimer atom (after 2 F₂)", "sort": "cleavage of the last back bond", "process": "chemical etching, by neutral molecules or atoms in a vacuum, with no ions, light or solvent", "equation": "(*Ge)GeF₃ + H₂O(g) → *GeH + GeF₃(OH)(g)", "notation": "A star marks an atom that is bound to the rest of the solid, a dot a dangling bond, and (g) one molecule or atom in the gas.", "surface": "Ge(100)-(2×1), with one F on each dimer atom. It was made from the H-ended face, with F in place of each H. The surface had already been through (*Ge)₂(*GeF)GeF + F₂(g) → (*Ge)₂GeF₂ + *GeF₂. Then came (*Ge)₂GeF₂ + F₂(g) → (*Ge)GeF₃ + *GeF. Each earlier step gave the lowest such product that a search found, whatever its barrier. F84 also leans on Ge49, at 2.2 Å, which the site's formula leaves out.", "molecules": ["H₂O, water"], "series": [{"series": "A molecule breaks one of a surface atom's bonds (the proton's relay: none; the surface: Ge(100)-(2×1), with one F on each dimer atom; the site: 1; the bond: to *Ge (a back bond); the atom's end groups: F₃; the atom's bonds to the solid: 1; the earlier steps: 2 × F₂)", "what_changes": "the etchant", "here": "H₂O"}, {"series": "A molecule breaks one of a surface atom's bonds (the etchant: H₂O; the proton's relay: none; the atom's end groups: F₃; the atom's bonds to the solid: 1; the earlier steps: 2 × F₂; the kind of bond: one to the solid)", "what_changes": "the surface and its site", "here": "Ge(100)-(2×1), with one F on each dimer atom; site 1; (*Ge)GeF₃; bond to *Ge (a back bond)"}, {"series": "A molecule breaks one of a surface atom's bonds (the etchant: H₂O; the proton's relay: none; the surface: Ge(100)-(2×1), with one F on each dimer atom; the site: 1; the atom's end groups at first: F; the kind of bond: one to the solid; the earlier steps' gas: F₂)", "what_changes": "the number of earlier steps on that atom", "here": "2, (*Ge)GeF₃, bond to *Ge (a back bond)"}, {"series": "A molecule breaks one of a surface atom's bonds (the etchant: H₂O; the proton's relay: none; the surface: Ge(100)-(2×1), with one X on each dimer atom; the site: 1; the bond: to *Ge (a back bond); the atom's end groups: X₃; the atom's bonds to the solid: 1; the earlier steps: 2 × X₂)", "what_changes": "the halogen X", "here": "F"}], "method": {"slab": "The slab was cut from the bulk crystal, with 7 atomic layers and an H-capped back. The lowest 2 layers and their H are held. For this record DFT relaxed all but the 32 held atoms of the slab's 84 (Ge₅₆H₁₆F₁₂), in a periodic cell of 11.31 by 11.31 Å at 90° (1.28 nm²) that is 27.5 Å high. The cell's sides and the held atoms' places were set beforehand, with our DFT code, another plane-wave PAW code.", "dft": "Plane-wave PAW DFT in VASP 6.6.1, with a cutoff of 500 eV, a 2×2 mesh of k-points shifted from Γ by 0.5 and 0.5 of a step, Gaussian smearing of 0.01 eV and a dipole correction. Each gas is one molecule in a box, at the same cutoff. The PAW datasets are VASP's F_GW_new, Ge_GW, Ge_d, H_GW and O_GW_new, whose projectors are applied in real space on slabs. Of an element's two, the one with the d shell as valence is for its atoms in the bonds that the search named, those that leave, those bound to N, O or F before the step, and a gas's. Structures were converged on r²SCAN+rVV10's own forces, to 0.045 eV/Å unless a doubt says otherwise, by our optimiser, in which a learned potential only chooses the next point. Each energy is then a single point from a fresh start, with its total moment held at a whole number. Where a closed shell on a slab had orbitals that polarise easily, or a narrow gap, a start with opposed moments was tried too, and a triplet if that won, if the gap was narrow or, in r²SCAN+rVV10, if one atom had filled and empty levels close together. A molecule with a small gap was tried at other total moments. Other methods began from r²SCAN+rVV10's moments, and on a slab kept an open shell's total. The lowest state is given, and that search can miss a lower one. The values in HSE06-D3(BJ), rev-vdW-DF2 and RPBE are such single points on r²SCAN+rVV10's structures, and not those methods' own minima or saddles. RPBE has no dispersion term, so can put a state that dispersion binds, as it does a large adsorbed molecule, far too high. Short launches in RPBE start each run, seed its spins, and print the charges of r²SCAN+rVV10's orbitals, which they then hold still. Their energies and forces, of which VASP can warn, aren't used. HSE06's exact exchange is on VASP's coarser grid (PRECFOCK = Fast), which by an estimate puts about 1% of such cases off by 0.02 to 0.05 eV, or over 10% of a small value.", "search": "Paths were searched with the potential PET-MAD (PET-MAD-S 1.6, learned from r²SCAN without spin), with D3(BJ) added. From 1 choice of reacting atoms it relaxed 124 poses with the bonds half made, tried to climb from 10 of them to saddles, and drove the bonds from 26 other starts, and found 3 paths, repeats included. 4 of the lowest paths were then tried in DFT. The record gives one that runs downhill from the gas if there is one, and otherwise the lowest, preferring those without side reactions. Each saddle has a negative curvature in DFT, and was followed down on both sides. A lower path, or another reaction altogether, may exist. Any barrier between the gas and the path's start wasn't searched for in DFT. Beside those counts, a second search from 22 new starts, with another learned potential, offered DFT two further paths. The path that is given came from it. The lowest product was also sought by a second search, from new starts.", "clusters": "A value “on a cluster” is the slab's in HSE06-D3(BJ), plus the named method's less HSE06-D3(BJ)'s on H14F4Ge6O, which is cut from each structure around the reacting atoms, with H on its 12 cut bonds. A gas is its own cluster. Those runs are PySCF's, all-electron and scalar-relativistic (X2C), with density fitting and no counterpoise correction. The functionals are in x2c-TZVPPall with added diffuse functions, and the VV10 and rVV10 terms are evaluated on densities that were converged without them. Whatever the cluster leaves out, such as most of a molecule's binding by dispersion, stays the hybrid's. As a test of the cut, the change from r²SCAN+rVV10 to HSE06-D3(BJ) in the reaction energy differs by 0.14 eV between cluster and slab, or 24% of that value. In six steps of deposition, ωB97M-V's values on a cluster lay a mean 0.07 eV (6%) from its values on the whole slab in our DFT code, mostly binding more, and 0.19 eV (25%) for one adsorption.", "zero_point_terms": "They are harmonic, from the vibrations of 12 atoms at and around the reacting bonds, with all the others held. DFT's are from central differences of 0.03 Å, which soften the turning of an X–H, so that a free H₂'s or HF's reads up to about 200i cm⁻¹. "}, "known_errors": ["Where 17 saddles from the same search were set against experiments, mostly for small molecules on silicon and metals, r²SCAN+rVV10's energy from the gas was off by 0.38 eV on average (70% of their mean size), and too low in 16. Against seven measured activation energies of eliminations from silanes, halodisilanes and germanes in the gas, r²SCAN+rVV10 with zero-point terms was off by 0.18 eV on average (8%), and missed our mark on the changes between like reactions (0.28 eV off, or about 100% of their mean size). On those molecules ωB97M-V (7%) and CCSD(T) (5%) met our marks. The highest step of one atom's removal didn't predict the measured activation energies of eight whole etches of Si and SiO₂, and missed our mark. Three of those, all by halogens or their atoms, had a stage for which no path to a stable product was found, and the other five were off by 0.8 eV on average (about 80%). These checks, and any counts of repeated searches, are from calculations in our DFT code, another code. The quickest 26 of 28 steps that were searched afresh in both codes had the same sort of outcome, though in one a search found only a part of the path. Their r²SCAN+rVV10 barriers and other energies differed by a mean 0.018 eV (under 2%), and by at most 0.05 eV but for two reaction energies (0.13 and 0.28 eV), whose searches probably found different products. The other 2 weren't compared.", "In a random 44 steps with a whole barrier, a harder search from another seed moved that by a mean 0.04 eV (3%), and lowered no highest saddle by over 0.05 eV, but in two it found only a barrier 0.3 or 0.5 eV (5 or 48%) higher. Of eight with a partial or stray path, it lowered one by 1.05 eV (75% of those barriers' mean). Of 11 with no barrier, it gave a saddle in one. ", "Energies are electronic ones, extrapolated to no smearing, with no zero-point, thermal or entropy terms and no spin–orbit coupling. They hold for this slab and coverage, and the slab's size wasn't varied for this case.", "A surface that earlier steps prepared may not be in its lowest form. ", "The earlier steps leave the group in a pit, where its neighbours' new atoms can press on it, and its leaving relieves that strain. "], "doubts": ["Some of these results are doubtful; see the notes after them."], "reacting_bonds": {"mechanism_searched": "The reacting Ge atom gains OH, and the Ge atom from which it parts gains H.", "site_and_mechanism": "directly", "bonds_to_form": ["Ge49–O85", "Ge41–H86"], "bonds_to_break": ["O85–H86", "Ge49–Ge41"]}, "outcome": "One saddle was found on the path.", "values": [{"quantity": "barrier, for a later part of the step"}, {"quantity": "saddle's energy from the gas, for a later part of the step"}, {"quantity": "reverse barrier, for a part of the step"}, {"quantity": "adsorption energy", "definition": "The energy of the adsorbed complex less that of the reactants apart. It's negative where the gas binds, before it reacts. Only places near the reacting sites were searched.", "eV": {"r²SCAN+rVV10": -0.96, "HSE06-D3(BJ)": -0.82, "rev-vdW-DF2": -0.88, "RPBE": -0.38, "ωB97M-V on a cluster": -0.86}, "agreement": "The slab's 3 methods with dispersion agree on the sign, and span 0.14 eV, or 15% of r²SCAN+rVV10's value. RPBE, without dispersion, has the same sign as r²SCAN+rVV10.", "zero_point_term_to_add_eV": {"r²SCAN+rVV10": 0.09}}, {"quantity": "reaction energy", "definition": "The energy of the products apart less that of the reactants apart. It's negative where the step releases energy. The surface after was relaxed from this path's end, and may not be in its lowest form.", "eV": {"r²SCAN+rVV10": 0.61, "HSE06-D3(BJ)": 0.43, "rev-vdW-DF2": 0.54, "RPBE": -0.37, "ωB97M-V on a cluster": 0.45}, "agreement": "The slab's 3 methods with dispersion agree on the sign, and span 0.18 eV, or 30% of r²SCAN+rVV10's value. RPBE, without dispersion, has the opposite sign to r²SCAN+rVV10.", "zero_point_term_to_add_eV": {"r²SCAN+rVV10": -0.04}}, {"quantity": "reaction energy before anything leaves", "definition": "The energy of the path's end less that of the reactants apart.", "eV": {"r²SCAN+rVV10": -0.14, "HSE06-D3(BJ)": -0.15, "rev-vdW-DF2": -0.05, "RPBE": -0.1, "ωB97M-V on a cluster": -0.2}, "agreement": "The slab's 3 methods with dispersion agree on the sign, and span 0.10 eV, or 71% of r²SCAN+rVV10's value. RPBE, without dispersion, has the same sign as r²SCAN+rVV10.", "zero_point_term_to_add_eV": {"r²SCAN+rVV10": 0.01}}, {"quantity": "desorption energy of what leaves", "definition": "The energy of the products apart less that of the path's end. It includes the surface's relaxation afterwards, and no barrier to it was searched for.", "eV": {"r²SCAN+rVV10": 0.75, "HSE06-D3(BJ)": 0.58, "rev-vdW-DF2": 0.59, "RPBE": -0.26, "ωB97M-V on a cluster": 0.65}, "agreement": "The slab's 3 methods with dispersion agree on the sign, and span 0.17 eV, or 23% of r²SCAN+rVV10's value. RPBE, without dispersion, has the opposite sign to r²SCAN+rVV10.", "zero_point_term_to_add_eV": {"r²SCAN+rVV10": -0.05}}], "notes": ["A separate search over sites and conformers found no product of this equation alone that lies more than 0.05 eV below this path's.", "No rate is given, since the barrier or the vibrations that were calculated don't support one."], "states": {"about": "All of these are r²SCAN+rVV10's, unless a key names another method. An atom's number is its place in the cell, and a bonded neighbour is any atom within about 1.3 times the sum of the covalent radii, which at a saddle can be a mere contact. Energies count from the surface before the step, with any arriving gas far away. An imaginary wavenumber is from DFT's curvature along a direction that the optimiser's model gave, so its size is roughly a lower limit. Stiff vibrations are the harmonic ones above 1300 cm⁻¹, of the atoms around the reacting bonds alone. A slab's gap and edges are those of the whole thin slab at its k-points, surface states and underside included, so they aren't the material's own. Those points omit Γ, so they can overstate even the slab's gap, and serve only to compare states. Where a molecule has no bound empty level, its LUMO is a state of its box. The dipole is the whole cell's, and is positive where its positive end is on top. Bader's charges are left out where their basins were doubtful, and on a slab with covalent bonds between like atoms, where their signs can mislead. Hirshfeld's are on another scale, and are usually several times smaller. ", "in_order": [{"state": "the surface before the step", "is": "a minimum", "lengths_Å": {"Ge49–Ge41": 2.43}, "bonded_neighbours_Å": {"Ge41": "Ge49 2.43, Ge56 2.44, Ge36 2.45, Ge33 2.46", "Ge49": "F73 1.70, F81 1.77, F83 1.78, F84 2.22, Ge41 2.43"}, "hirshfeld_charges_e": {"Ge41": 0.01, "Ge49": 0.5}, "gap_eV": {"r²SCAN+rVV10": 1.44, "HSE06-D3(BJ)": 1.82}, "band_edges_from_the_vacuum_eV": {"r²SCAN+rVV10": {"highest_filled": -7.5, "lowest_empty": -6.06}, "HSE06-D3(BJ)": {"highest_filled": -7.82, "lowest_empty": -5.99}}, "dipole_e_Å": -1.9}, {"state": "the arriving gas", "is": "a molecule of H₂O", "lengths_Å": {"O85–H86": 0.96}, "stiff_vibrations_per_cm": [1629, 3778, 3882], "bonded_neighbours_Å": {"O85": "H86 0.96, H87 0.96", "H86": "O85 0.96"}, "hirshfeld_charges_e": {"O85": -0.31, "H86": 0.15}, "homo_lumo_gap_eV": {"r²SCAN+rVV10": 7.19, "HSE06-D3(BJ)": 7.95}}, {"state": "the adsorbed complex", "is": "a minimum off the path, the lowest that was found with the gas whole, which may lie at another site", "energy_eV": -0.96, "lengths_Å": {"O85–H86": 0.97, "O85–Ge49": 2.23, "H87–F80": 1.92}, "stiff_vibrations_per_cm": [1568, 3570, 3703], "bonded_neighbours_Å": {"Ge49": "F73 1.72, F81 1.77, F83 1.84, F84 2.17, O85 2.23, Ge41 2.44", "F80": "Ge56 1.77", "O85": "H86 0.97, H87 0.98, Ge49 2.23", "H86": "O85 0.97", "H87": "O85 0.98"}, "hirshfeld_charges_e": {"Ge49": 0.48, "F80": -0.2, "O85": -0.19, "H86": 0.18, "H87": 0.16}, "gap_eV": {"r²SCAN+rVV10": 1.43, "HSE06-D3(BJ)": 1.82}, "dipole_e_Å": -1.55}, {"state": "the path's start", "is": "a minimum", "energy_eV": 0.67, "lengths_Å": {"Ge49–O85": 1.8, "Ge41–H86": 2.16, "O85–H86": 1.03, "Ge49–Ge41": 4.14}, "other_bonds_since_the_reactants": "Ge49–F84 parted"}, {"state": "the saddle", "is": "a saddle", "lengths_Å": {"Ge49–O85": 1.78, "Ge41–H86": 1.86, "O85–H86": 1.18, "Ge49–Ge41": 4.04}, "angles_deg": {"H86–O85–Ge49": 114, "Ge41–Ge49–O85": 44, "O85–H86–Ge41": 165, "Ge49–Ge41–H86": 26}, "imaginary_wavenumber_per_cm": 565, "stiff_vibrations_per_cm": [1415, 2914], "bonded_neighbours_Å": {"Ge41": "H86 1.86, Ge56 2.44, Ge33 2.44, Ge36 2.48", "Ge49": "F83 1.69, F73 1.69, F81 1.69, O85 1.78", "O85": "H87 1.01, H86 1.18, Ge49 1.78", "H86": "O85 1.18, Ge41 1.86"}, "hirshfeld_charges_e": {"Ge41": -0.03, "Ge49": 0.78, "O85": -0.17, "H86": 0.06}, "gap_eV": {"r²SCAN+rVV10": 1.43, "HSE06-D3(BJ)": 1.81}, "dipole_e_Å": -1.29, "other_bonds_since_the_reactants": "Ge49–F84 parted"}, {"state": "the path's end", "is": "a minimum", "energy_eV": -0.14, "lengths_Å": {"Ge49–O85": 1.74, "Ge41–H86": 1.51, "O85–H86": 2.93, "Ge49–Ge41": 4.61}, "stiff_vibrations_per_cm": [2213, 3606], "bonded_neighbours_Å": {"Ge41": "H86 1.51, Ge56 2.43, Ge33 2.43, Ge36 2.45", "Ge49": "F73 1.70, F81 1.71, F83 1.71, O85 1.74", "O85": "H87 0.97, Ge49 1.74", "H86": "Ge41 1.51"}, "hirshfeld_charges_e": {"Ge41": 0.05, "Ge49": 0.71, "O85": -0.28, "H86": -0.05}, "gap_eV": {"r²SCAN+rVV10": 1.44, "HSE06-D3(BJ)": 1.82}, "dipole_e_Å": -1.68, "other_bonds_since_the_reactants": "Ge49–F84 parted"}, {"state": "the surface after the step", "is": "a minimum", "lengths_Å": {"Ge41–H86": 1.52}, "stiff_vibrations_per_cm": [2160], "bonded_neighbours_Å": {"Ge41": "H86 1.52, Ge56 2.42, Ge36 2.44, Ge33 2.44", "H86": "Ge41 1.52"}, "hirshfeld_charges_e": {"Ge41": 0.05, "H86": -0.04}, "gap_eV": {"r²SCAN+rVV10": 1.46, "HSE06-D3(BJ)": 1.85}, "band_edges_from_the_vacuum_eV": {"r²SCAN+rVV10": {"highest_filled": -7.3, "lowest_empty": -5.84}, "HSE06-D3(BJ)": {"highest_filled": -7.59, "lowest_empty": -5.75}}, "dipole_e_Å": -1.75}, {"state": "the leaving gas", "is": "a molecule of GeHOF₃", "lengths_Å": {"Ge49–O85": 1.73}, "stiff_vibrations_per_cm": [3792], "bonded_neighbours_Å": {"Ge49": "F73 1.70, F81 1.71, F83 1.71, O85 1.73", "O85": "H87 0.96, Ge49 1.73"}, "hirshfeld_charges_e": {"Ge49": 0.74, "O85": -0.28}, "homo_lumo_gap_eV": {"r²SCAN+rVV10": 6.94, "HSE06-D3(BJ)": 8.24}}]}, "structures": {"about": "Positions in Å of the reacting groups and the atoms that hold them, with the vacuum along +z. The minima and saddles are r²SCAN+rVV10's. The slab is periodic in its plane, so two bonded atoms may be printed a cell apart.", "the path's start": "Ge33 2.86 5.54 12.66; Ge36 5.65 2.93 12.58; Ge41 4.48 4.42 14.15; Ge49 4.96 5.49 18.13; Ge56 3.38 2.49 15.18; F73 3.92 5.36 19.45; F81 5.54 4.00 17.61; F83 6.18 6.59 18.46; O85 3.94 6.09 16.76; H86 4.28 5.75 15.85; H87 3.52 7.05 16.75", "the saddle": "Ge33 2.81 5.56 12.64; Ge36 5.66 2.96 12.63; Ge41 4.33 4.39 14.16; Ge49 5.29 5.42 17.94; Ge56 3.33 2.43 15.21; F73 4.45 5.41 19.41; F81 5.60 3.85 17.40; F83 6.69 6.34 18.11; O85 4.21 6.05 16.68; H86 4.36 5.54 15.63; H87 3.73 6.94 16.73", "the path's end": "Ge33 2.75 5.61 12.65; Ge36 5.67 2.92 12.57; Ge41 4.15 4.18 14.02; Ge49 6.19 6.31 17.57; Ge56 3.28 2.30 15.28; F73 5.93 6.73 19.20; F81 5.46 4.79 17.35; F83 7.87 6.14 17.35; O85 5.53 7.53 16.51; H86 4.81 5.11 15.02; H87 4.78 7.99 16.92"}, "notes_on_the_results": {"doubts": ["The path's start lies 1.63 eV above the adsorbed complex. No path up to it was converged, so a higher saddle may lie there.", "At the path's start Ge41–Ge49 parted already. No saddle was located for that, and one may lie higher.", "By the path's start, Ge49–F84 parted too. The equation doesn't show that, and the energies include it.", "One of the potential's lowest adsorbed complexes reacted as DFT relaxed it, by this step or another, so there may be a way with no barrier."]}, "run_times": ["search for the lowest product with the learned potential PET-MAD and D3(BJ), 3 runs (82 to 87 atoms): 165 to 358 s each on 16 vCPUs (AMD EPYC).", "relaxations with the learned potential PET-MAD and D3(BJ) (84 atoms): 218 s on 8 vCPUs (AMD EPYC).", "search for the step's paths with the learned potential PET-MAD and D3(BJ) (87 atoms): 9,886 s on 16 vCPUs (AMD EPYC).", "starts for a second search with the learned potential PET-MAD and D3(BJ) (87 atoms): 247 s on 8 vCPUs (AMD EPYC).", "searches for saddles and their ends with a learned potential, and not DFT (87 atoms): 123 s on one shared H100.", "single points on a second search's paths with the learned potential PET-MAD and D3(BJ) (87 atoms): 137 s on 4 vCPUs (AMD EPYC).", "first guesses at the step's saddles with the learned potential PET-MAD and D3(BJ) (87 atoms): 228 s on 16 vCPUs (AMD EPYC).", "relaxations with a learned potential, and not DFT (81 atoms): 5 s on one shared H100.", "checks of the proposed structures with the learned potential PET-MAD and D3(BJ) (87 atoms): 43 s on 8 vCPUs (Intel Xeon).", "single points of a molecule or a capped cluster in HSE06-D3(BJ), ωB97M-V, r²SCAN+rVV10, in a triple-zeta basis, in PySCF, 4 runs (22 to 25 atoms): 233 to 333 s each on 16 vCPUs (AMD EPYC).", "single points of a molecule or a capped cluster in HSE06-D3(BJ), ωB97M-V, r²SCAN+rVV10, in a triple-zeta basis, in PySCF, 3 runs (3 to 19 atoms): 12 to 161 s each on 8 vCPUs (AMD EPYC)."]}